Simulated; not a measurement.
{"subject": "Diffusion of H as an interstitial along the coincidence interface of Pnma NiSi(010) with Ta-terminated WC-type TaN(0001)", "series": ["Interstitials diffusing along the coincidence interface of Pnma NiSi(010) with Ta-terminated WC-type TaN(0001), in which the moving element changes", "Diffusion of H as an interstitial along interfaces of NiSi (MnP type), in which the liner or cap changes"], "method": "Plane-wave PAW r²SCAN, at a cutoff of 510 eV, with no spin–orbit coupling, zero-point energy, tunnelling or entropy. The periodic cell has 277 sites and one defect, 7.6 Å from its images. Its size is fixed, as are the atoms at its second interface, 12.4 Å away through the NiSi and 10.9 Å on the other side. The perfect crystal's cell has 96 sites, and meshes that are about as dense. A learned potential proposed the defect's forms and the hops between them, some of several atoms at once, from 4.5 Å into the NiSi, where heights are negative, to 1.0 Å beyond the interface. The guest wasn't tried on the sites of the TaN or inside that, where it may lie lower. An optimiser of ours then relaxed on r²SCAN's forces the forms that might be lowest, and the forms and saddles of the lowest routes, aiming at 0.03 eV/Å, on 3 k-points and with a Gaussian smearing of 0.25 eV. Those runs had no spin. For some lesser hop it found only a path that stays under the route's top, and no saddle. Hops in which atoms pass from site to site in a ring round the cell, or that take an antisite about half its width from the rest of the defect, were left out. Each relaxed hop was traced from end to end, in steps that move no atom by more than about 0.7 Å, so a short one may have no points but its ends and its top. No frequencies were calculated. Each energy is a single point on 19 k-points, with a search for lower electronic states, extrapolated from a smearing of 0.15 eV. There the program solves a few k-points and interpolates to the rest, and the search's trials take a coarser mesh. The other methods are such single points on r²SCAN's deciding structures, on 19 k-points, scaled to their own volume of NiSi: PBEsol (480 eV, lengths × 0.9978) and RPBE (480 eV, lengths × 1.0162). Lengths, charges and moments are r²SCAN's. A route is a chain of hops that carries H on without end, at least partly along the named direction, and its migration barrier is its highest point over that defect's lowest form. Each migration barrier counts from the lowest state in its own cell, so where the interface binds the mover it can have a higher one than the crystal and still carry more.", "known_errors": "In random cases without a gap, a second search, twice as hard and on another potential, changed the easiest direction's value by 0.03 eV on average (2% of the mean value), and by over 0.1 eV in 4 of 32, and the other direction's by 0.02 eV on average (1% of the mean value), and by over 0.1 eV in 3 of 32. In tests, mostly of metals' grain boundaries, a new search in a cell of about twice the area changed the easiest direction's value by 0.15 eV on average (8% of the mean value), and by over 0.1 eV in 7 of 12, and the other direction's by 0.13 eV on average (6% of the mean value), and by over 0.1 eV in 3 of 11. One ordered boundary or interface at 0 K isn't a real one, which is more disordered and has many routes.", "lab_check": "This sort missed its lab check, of activation energies along wires' interfaces. Differences between liners or caps were off by 0.39 eV, or 128% of their measured size. Real liners and caps are often amorphous, and ours are crystals.", "clean_interface": {"method": "r²SCAN", "surface_cells_of_wire_and_partner": [5, 19], "angle_between_their_shortest_lattice_vectors_deg": 7.4, "wire_strain_percent": 0, "partner_principal_strains_percent": [3.5, -3.0], "wire_thickness_A": 12.4, "partner_thickness_A": 10.9, "wire_atoms_in_a_full_layer": 20, "wire_atoms_added_at_the_interface": 4, "wires_outer_layers": [{"atoms": 24, "spacing_from_the_partners_first_layer_A": 2.2}], "pairs_across_the_interface": {"Ni-N": {"shortest_A": 3.49}, "Ni-Ta": {"shortest_A": 2.49, "within_3.53_A": {"pairs_per_nm2": 27.4, "mean_A": 2.88}}, "Si-N": {"shortest_A": 3.63}, "Si-Ta": {"shortest_A": 2.53, "within_3.37_A": {"pairs_per_nm2": 25.3, "mean_A": 2.79}}}, "work_of_separation_J_m2": 4.55, "parted_face": "The faces keep the interface's own arrangement or number of atoms, so they aren't both perfect.", "work_of_adhesion_against_a_perfect_face_J_m2": 4.51, "work_of_parting_one_layer_within_the_wire_J_m2": 3.08, "found_by": "learned potentials' searches over translations and the number of the wire's formula units, with the lowest forms relaxed in r²SCAN. The orientation and termination were chosen, and the interface was kept sharp.", "antisites": "The clean interface already has Si near a site of the crystal's Ni (1.1 Å from the plane). Sites here are named by their atoms in the clean cell. So a guest or vacancy in such an atom's place is really on the other sublattice, and its binding includes that antisite's removal, while the other element in its place restores the crystal's order."}, "in_the_perfect_crystal": [{"defect": "H as an interstitial", "searched": {"PET-MAD": {"starts": 49, "forms": 7, "paths": 80}, "r²SCAN": {"forms": 1, "paths": 1, "further_tops_looked_at": 3}}, "forms": [{"form": "A", "H": {"neighbours_A": {"Ni": [1.67, 1.74, 1.74], "Si": [1.89, 2.0]}, "next_atom_beyond_those_A": 2.55, "Voronoi_volume_A3": 7.3, "Bader_charge_e": -0.3}, "over_the_lowest_form_eV": {"r²SCAN": 0.0}}], "main_hops": [{"hop": 1, "between_forms": ["A", "A"], "atoms_that_move_A": [["H", 2.07]], "H_at_the_top": {"neighbours_A": {"Ni": [1.53, 1.53]}, "next_atom_beyond_those_A": 1.83, "Voronoi_volume_A3": 8.0, "Bader_charge_e": -0.36}, "top_over_its_two_ends_eV": {"r²SCAN": [0.27, 0.27]}, "top_over_the_lowest_form_eV": {"r²SCAN": 0.27}}], "lowest_route_in_any_direction": {"hops_in_a_repeat": 2, "repeat_A": 3.34, "highest_hop": 1, "migration_barrier_eV": {"r²SCAN": 0.27, "PBEsol": 0.33, "RPBE": 0.26}}}], "at_the_interface": [{"defect": "H as an interstitial", "searched": {"PET-MAD": {"starts": 224, "forms": 76, "paths": 410}, "r²SCAN": {"forms": 8, "paths": 4, "further_tops_looked_at": 17}}, "forms": [{"form": "A", "H": {"height_A": 0.26, "neighbours_A": {"Ta": [1.9, 1.93, 1.95]}, "next_atom_beyond_those_A": 2.43, "Voronoi_volume_A3": 10.3, "Bader_charge_e": -0.61}, "over_the_lowest_form_eV": {"r²SCAN": 0.0}}, {"form": "B", "H": {"height_A": 0.12, "neighbours_A": {"Ni": [1.62], "Ta": [1.94, 1.96, 1.99]}, "next_atom_beyond_those_A": 2.43, "Voronoi_volume_A3": 9.1, "Bader_charge_e": -0.53}, "over_the_lowest_form_eV": {"r²SCAN": 0.29}}, {"form": "C", "H": {"height_A": 0.61, "neighbours_A": {"Ta": [1.84, 1.84, 1.84]}, "next_atom_beyond_those_A": 2.18, "Voronoi_volume_A3": 8.6, "Bader_charge_e": -0.59}, "over_the_lowest_form_eV": {"r²SCAN": 0.5}}, {"form": "D", "H": {"height_A": 0.68, "neighbours_A": {"Ta": [1.8, 1.81, 1.82]}, "next_atom_beyond_those_A": 2.18, "Voronoi_volume_A3": 8.0, "Bader_charge_e": -0.59}, "over_the_lowest_form_eV": {"r²SCAN": 0.63}}, {"form": "E", "H": {"height_A": -0.8, "neighbours_A": {"Ni": [1.7], "Ta": [1.84], "Si": [1.94]}, "next_atom_beyond_those_A": 2.29, "Voronoi_volume_A3": 8.7, "Bader_charge_e": -0.44}, "over_the_lowest_form_eV": {"r²SCAN": 0.66}}, {"form": "F", "H": {"height_A": 0.35, "neighbours_A": {"Ni": [1.51]}, "next_atom_beyond_those_A": 1.88, "Voronoi_volume_A3": 8.1, "Bader_charge_e": -0.52}, "over_the_lowest_form_eV": {"r²SCAN": 0.86}}], "main_hops": [{"hop": 1, "between_forms": ["B", "D"], "atoms_that_move_A": [["H", 1.74]], "H_at_the_top": {"height_A": 0.1, "neighbours_A": {"Ni": [1.58], "Ta": [1.82, 1.85]}, "next_atom_beyond_those_A": 2.12, "Voronoi_volume_A3": 8.2, "Bader_charge_e": -0.55}, "top_over_its_two_ends_eV": {"r²SCAN": [0.57, 0.23]}, "top_over_the_lowest_form_eV": {"r²SCAN": 0.86}}, {"hop": 2, "between_forms": ["C", "F"], "atoms_that_move_A": [["H", 1.59]], "H_at_the_top": {"height_A": 0.26, "neighbours_A": {"Ni": [1.5], "Ta": [1.81, 1.81]}, "next_atom_beyond_those_A": 2.38, "Voronoi_volume_A3": 8.3, "Bader_charge_e": -0.52}, "top_over_its_two_ends_eV": {"r²SCAN": [0.55, 0.19]}, "top_over_the_lowest_form_eV": {"r²SCAN": 1.05}}, {"hop": 3, "between_forms": ["D", "F"], "atoms_that_move_A": [["H", 1.65]], "H_at_the_top": {"height_A": 0.19, "neighbours_A": {"Ni": [1.51], "Ta": [1.81, 1.81]}, "next_atom_beyond_those_A": 2.25, "Voronoi_volume_A3": 8.0, "Bader_charge_e": -0.51}, "top_over_its_two_ends_eV": {"r²SCAN": [0.46, 0.23]}, "top_over_the_lowest_form_eV": {"r²SCAN": 1.09}}, {"hop": 4, "between_forms": ["C", "E"], "atoms_that_move_A": [["H", 2.49]], "H_at_the_top": {"height_A": -0.35, "neighbours_A": {"Si": [1.74, 1.9], "Ta": [1.83]}, "next_atom_beyond_those_A": 2.24, "Voronoi_volume_A3": 9.2, "Bader_charge_e": -0.67}, "top_over_its_two_ends_eV": {"r²SCAN": [0.69, 0.53]}, "top_over_the_lowest_form_eV": {"r²SCAN": 1.19}}], "lowest_route_along_[100]": {"hops_in_a_repeat": 5, "repeat_A": {"[100]": 5.11, "[00-1]": 5.57}, "highest_hop": 4, "migration_barrier_eV": {"r²SCAN": 1.19, "PBEsol": 1.14, "RPBE": 1.09}}, "lowest_route_along_[00-1]": {"hops_in_a_repeat": 5, "repeat_A": {"[100]": 5.11, "[00-1]": 5.57}, "highest_hop": 4, "migration_barrier_eV": {"r²SCAN": 1.19, "PBEsol": 1.14, "RPBE": 1.09}}}], "result": {"in the perfect crystal": {"migration_barrier_eV": {"r²SCAN": 0.27, "PBEsol": 0.33, "RPBE": 0.26}}, "along [100]": {"migration_barrier_eV": {"r²SCAN": 1.19, "PBEsol": 1.14, "RPBE": 1.09}}, "along [00-1]": {"migration_barrier_eV": {"r²SCAN": 1.19, "PBEsol": 1.14, "RPBE": 1.09}}, "segregation_energy_eV_negative_if_bound": {"r²SCAN": -1.28, "PBEsol": -1.21, "RPBE": -1.19}, "easiest_top_over_the_lowest_state_in_the_perfect_crystal_eV": {"r²SCAN": -0.09, "PBEsol": -0.07, "RPBE": -0.11}, "easiest_direction_less_the_perfect_crystal_eV": {"r²SCAN": 0.92, "PBEsol": 0.81, "RPBE": 0.83}, "agreement": "The methods agree on the sign. In r²SCAN, PBEsol and RPBE the migration barrier is higher along the interface. They span 0.11 eV, or 12% of the largest.", "with_the_segregation_energy_counted": {"about": "That difference plus the segregation energy is the change in the activation energy of the flux that this defect carries, while it's dilute and in equilibrium with the perfect crystal. A strongly bound one soon fills its sites, and then gains less. Another defect may carry more.", "easiest_direction_less_the_perfect_crystal_eV": {"r²SCAN": -0.36, "PBEsol": -0.4, "RPBE": -0.37}, "agreement": "The methods agree on the sign. In r²SCAN, PBEsol and RPBE that flux has a lower activation energy along the interface. They span 0.04 eV, or 10% of the largest."}, "log10_rates": {"about": "The common logarithm of (kT/h) exp(−E/kT), per second, with that migration barrier as E. The prefactor is assumed, and entropies and correlation are left out, so it may be off by a few powers of ten. It's for a defect that is already there.", "at_100_C": {"easiest direction": {"r²SCAN": -3.2, "PBEsol": -2.5, "RPBE": -1.8, "spread": 1.4}, "perfect crystal": {"r²SCAN": 9.2, "PBEsol": 8.4, "RPBE": 9.4, "spread": 1.0}}, "at_400_C": {"easiest direction": {"r²SCAN": 4.2, "PBEsol": 4.6, "RPBE": 5.0, "spread": 0.8}, "perfect crystal": {"r²SCAN": 11.1, "PBEsol": 10.7, "RPBE": 11.2, "spread": 0.5}}}}, "structures": {"of": "H as an interstitial, at the interface, relaxed in r²SCAN", "cell_A": [[5.1101, 5.5699, 0.0], [-15.3303, 11.1397, 0.0], [-0.7997, 1.3897, 23.2833]], "interface_at_z_A": 11.64, "symbols": "Ni Ni Si Si Ni Ni Si Si Ni Ni Si Si Ni Ni Si Si Ni Ni Si Si N N N N N N N N N N N N N N N N N N N Ta Ta Ta Ta Ta Ta Ta Ta Ta Ta Ta Ta Ta Ta Ta Ta Ta Ta Ta Ni Ni Si Si Ni Ni Si Si Ni Ni Si Si Ni Ni Si Si Ni Ni Si Si Ni Ni Si Si Ni Ni Si Si Ni Ni Si Si Ni Ni Si Si Ni Ni Si Si Ni Ni Si Si Ni Ni Si Si Ni Ni Si Si Ni Ni Si Si Ni Ni Si Si Ni Ni Si Si Ni Ni Si Si Ni Ni Si Si Ni Ni Si Si Ni Ni Si Si Ni Ni Si Si Ni Ni Si Si Ni Ni Si Si Ni Ni Si Si Ni Ni Si Si Ni Ni Si Si Ni Ni Si Si Ni Ni Si Si Ni Ni Si Si Ni Ni Si Si Ta Ta Ta Ta Ta Ta Ta Ta Ta Ta Ta Ta Ta Ta Ta Ta Ta Ta Ta N N N N N N N N N N N N N N N N N N N Ta Ta Ta Ta Ta Ta Ta Ta Ta Ta Ta Ta Ta Ta Ta Ta Ta Ta Ta N N N N N N N N N N N N N N N N N N N Ta Ta Ta Ta Ta Ta Ta Ta Ta Ta Ta Ta Ta Ta Ta Ta Ta Ta Ta Si Ni Si Ni H", "lowest_form_A": [[-10.76, 12.07, 0.3], [-8.19, 11.13, 0.3], [-11.71, 9.91, 0.24], [-9.8, 7.37, 0.29], [-5.95, 6.6, 0.43], [-3.44, 6.08, 0.47], [-1.8, 9.19, 0.35], [0.85, 8.46, 0.47], [-5.71, 10.78, 0.13], [-3.2, 11.14, 0.43], [-7.12, 8.72, 0.26], [-4.22, 8.34, 0.37], [-1.06, 0.91, 0.33], [-13.41, 11.47, 0.21], [3.2, 4.31, 0.19], [-9.02, 13.52, 0.21], [-0.88, 6.77, 0.41], [1.54, 6.15, 0.25], [-1.73, 4.55, 0.31], [0.64, 2.35, 0.28], [-5.7, 7.11, 19.98], [-7.59, 9.48, 19.95], [-9.49, 11.82, 19.91], [-14.31, 13.85, 19.92], [-0.84, 5.05, 19.95], [-2.75, 7.38, 20.0], [-4.63, 9.77, 19.97], [-6.5, 12.12, 19.93], [-8.41, 14.46, 19.9], [-11.36, 14.15, 19.9], [2.14, 5.36, 19.9], [0.24, 7.67, 19.92], [-1.7, 10.04, 20.0], [-3.56, 12.41, 19.98], [-10.55, 9.18, 19.96], [-12.42, 11.51, 19.92], [-10.29, 16.8, 19.92], [-1.9, 2.44, 19.92], [-3.8, 4.75, 19.96], [-7.13, 6.18, 21.47], [-8.93, 8.51, 21.47], [-10.82, 10.84, 21.45], [-0.34, 1.74, 21.38], [-2.15, 4.12, 21.47], [-4.14, 6.35, 21.45], [-5.99, 8.78, 21.41], [-7.9, 11.2, 21.33], [-9.77, 13.47, 21.33], [-12.71, 13.13, 21.35], [0.82, 4.39, 21.36], [-1.12, 6.74, 21.42], [-3.07, 9.08, 21.47], [-4.95, 11.44, 21.41], [-6.84, 13.78, 21.36], [-8.74, 16.13, 21.38], [-11.6, 15.77, 21.41], [1.86, 7.04, 21.32], [-0.09, 9.3, 21.38], [-8.22, 14.82, 1.86], [-10.76, 8.62, 1.97], [-12.5, 12.71, 1.83], [-9.84, 10.75, 1.92], [-3.19, 9.3, 2.26], [-0.66, 8.7, 2.22], [-7.45, 6.96, 2.13], [-4.98, 5.38, 2.1], [-8.22, 9.2, 2.2], [-5.75, 8.6, 2.13], [-7.14, 12.46, 1.82], [-4.84, 10.79, 2.19], [1.78, 3.72, 1.9], [-10.8, 14.22, 1.75], [2.62, 7.22, 1.95], [-9.95, 16.37, 1.75], [-3.25, 3.9, 2.14], [-0.78, 3.15, 1.95], [-2.36, 7.16, 2.16], [0.14, 5.34, 1.93], [-10.9, 12.1, 3.5], [-8.34, 11.41, 3.64], [-11.78, 9.9, 3.58], [-9.29, 7.98, 3.74], [-5.87, 6.54, 3.89], [-3.31, 5.88, 3.81], [-1.6, 9.93, 3.87], [0.96, 8.08, 3.78], [-5.84, 12.06, 3.77], [-3.31, 11.38, 3.87], [-6.69, 9.85, 3.81], [-4.21, 8.06, 3.86], [-0.76, 0.94, 3.46], [-13.49, 11.4, 3.51], [3.49, 4.32, 3.45], [-9.21, 13.6, 3.5], [-0.73, 6.57, 3.75], [1.8, 5.87, 3.62], [-1.59, 4.41, 3.7], [0.93, 2.44, 3.55], [-8.31, 14.88, 5.22], [-10.89, 8.63, 5.34], [-12.53, 12.69, 5.16], [-10.01, 10.83, 5.23], [-3.22, 9.29, 5.54], [-0.62, 8.65, 5.49], [-7.47, 7.11, 5.52], [-4.88, 5.25, 5.51], [-8.35, 9.29, 5.38], [-5.78, 8.62, 5.57], [-7.47, 12.7, 5.32], [-4.93, 10.79, 5.49], [1.94, 3.73, 5.22], [-10.86, 14.21, 5.15], [2.82, 7.14, 5.24], [-10.0, 16.39, 5.14], [-3.16, 3.76, 5.42], [-0.61, 3.08, 5.24], [-2.32, 7.14, 5.46], [0.28, 5.27, 5.34], [-10.98, 12.11, 6.89], [-8.48, 11.43, 6.94], [-11.82, 9.9, 6.97], [-9.38, 8.01, 7.05], [-5.85, 6.5, 7.19], [-3.23, 5.82, 7.1], [-1.6, 9.86, 7.22], [1.06, 8.05, 7.11], [-5.95, 12.09, 7.1], [-3.32, 11.36, 7.15], [-6.85, 9.88, 7.17], [-4.16, 8.02, 7.23], [-0.69, 0.97, 6.82], [-13.5, 11.44, 6.83], [-11.79, 15.43, 6.88], [-9.32, 13.65, 6.88], [-0.63, 6.54, 7.04], [1.92, 5.86, 6.93], [-1.48, 4.37, 6.98], [0.96, 2.51, 6.93], [-8.33, 14.94, 8.53], [-11.03, 8.64, 8.79], [-12.55, 12.65, 8.55], [-10.04, 10.9, 8.61], [-3.21, 9.26, 8.89], [-0.5, 8.57, 8.8], [-7.52, 7.09, 8.82], [-4.81, 5.21, 8.8], [-8.47, 9.18, 8.72], [-5.85, 8.62, 8.81], [-7.66, 12.74, 8.62], [-4.95, 10.87, 8.75], [2.0, 3.71, 8.57], [-10.84, 14.21, 8.6], [3.01, 7.07, 8.6], [-10.02, 16.45, 8.44], [-3.01, 3.74, 8.69], [-0.49, 3.25, 8.66], [-2.21, 7.02, 8.72], [0.5, 5.4, 8.74], [-11.11, 12.15, 10.36], [-6.47, 12.01, 10.5], [-12.06, 9.95, 10.51], [-9.71, 7.66, 10.48], [-5.86, 6.51, 10.42], [-3.22, 5.64, 10.42], [-1.45, 9.97, 10.62], [1.16, 8.76, 10.66], [-5.07, 9.97, 10.76], [-3.21, 11.42, 10.5], [-7.32, 9.8, 10.58], [-4.24, 7.95, 10.57], [-1.74, 2.47, 10.64], [-13.66, 11.48, 10.17], [-12.08, 14.57, 10.5], [-8.82, 12.19, 10.64], [0.12, 6.68, 10.59], [2.29, 5.61, 10.42], [-1.14, 4.72, 10.52], [0.86, 2.58, 10.47], [-7.02, 6.07, 12.78], [-8.87, 8.55, 12.8], [-10.81, 10.92, 12.77], [-0.35, 1.76, 12.79], [-2.31, 4.08, 12.76], [-4.1, 6.42, 12.77], [-5.96, 8.77, 12.77], [-7.84, 11.18, 12.79], [-9.75, 13.49, 12.72], [-12.74, 13.18, 12.63], [0.72, 4.4, 12.65], [-1.19, 6.63, 12.78], [-3.08, 9.15, 12.75], [-4.9, 11.49, 12.76], [-6.71, 13.82, 12.66], [-13.8, 10.53, 12.69], [-11.65, 15.84, 12.73], [1.8, 6.99, 12.7], [-0.12, 9.32, 12.78], [-5.69, 7.11, 14.24], [-7.54, 9.48, 14.24], [-9.44, 11.83, 14.21], [1.02, 2.73, 14.17], [-0.88, 5.03, 14.21], [-2.77, 7.41, 14.21], [-4.64, 9.78, 14.22], [-6.47, 12.13, 14.2], [-8.36, 14.46, 14.16], [-11.37, 14.15, 14.16], [2.09, 5.36, 14.16], [0.19, 7.66, 14.2], [-1.69, 10.04, 14.24], [-8.64, 6.84, 14.23], [-10.51, 9.2, 14.18], [-12.43, 11.52, 14.16], [-10.27, 16.79, 14.19], [-1.95, 2.41, 14.19], [-3.86, 4.76, 14.24], [-7.05, 6.14, 15.67], [-8.92, 8.5, 15.65], [-10.81, 10.84, 15.62], [-0.33, 1.74, 15.62], [-2.22, 4.07, 15.64], [-4.1, 6.42, 15.66], [-5.97, 8.78, 15.66], [-7.84, 11.14, 15.64], [-9.74, 13.48, 15.6], [-12.7, 13.18, 15.59], [0.74, 4.37, 15.59], [-1.15, 6.71, 15.64], [-3.03, 9.07, 15.66], [-4.89, 11.43, 15.64], [-6.77, 13.78, 15.6], [-8.66, 16.11, 15.6], [-11.63, 15.81, 15.6], [1.81, 7.01, 15.61], [-0.07, 9.35, 15.65], [-5.7, 7.11, 17.11], [-7.58, 9.47, 17.09], [-9.47, 11.82, 17.06], [-14.31, 13.86, 17.04], [-0.87, 5.05, 17.07], [-2.76, 7.4, 17.1], [-4.62, 9.76, 17.1], [-6.5, 12.12, 17.07], [-8.39, 14.46, 17.04], [-11.35, 14.16, 17.04], [2.09, 5.35, 17.04], [0.21, 7.69, 17.08], [-1.68, 10.04, 17.11], [-3.54, 12.4, 17.1], [-10.54, 9.18, 17.07], [-12.43, 11.52, 17.05], [-10.27, 16.79, 17.05], [-1.94, 2.42, 17.06], [-3.83, 4.76, 17.09], [-7.06, 6.14, 18.56], [-8.93, 8.5, 18.54], [-10.82, 10.84, 18.52], [-0.33, 1.74, 18.5], [-2.21, 4.08, 18.53], [-4.1, 6.42, 18.56], [-5.98, 8.78, 18.54], [-7.86, 11.13, 18.5], [-9.75, 13.48, 18.48], [-12.7, 13.18, 18.48], [0.75, 4.38, 18.5], [-1.14, 6.72, 18.53], [-3.02, 9.06, 18.56], [-4.9, 11.43, 18.53], [-6.78, 13.78, 18.5], [-8.67, 16.11, 18.49], [-11.62, 15.82, 18.49], [1.83, 7.02, 18.49], [-0.06, 9.35, 18.53], [4.5, 6.01, 10.59], [-9.73, 9.95, 10.7], [-9.48, 14.74, 10.49], [-2.04, 7.83, 10.78], [-7.32, 7.76, 11.9]], "top_of_the_easiest_route_A": [[-10.76, 12.07, 0.3], [-8.19, 11.13, 0.3], [-11.71, 9.91, 0.24], [-9.8, 7.37, 0.29], [-5.95, 6.6, 0.43], [-3.44, 6.08, 0.47], [-1.8, 9.19, 0.35], [0.85, 8.46, 0.47], [-5.71, 10.78, 0.13], [-3.2, 11.14, 0.43], [-7.12, 8.72, 0.26], [-4.22, 8.34, 0.37], [-1.06, 0.91, 0.33], [-13.41, 11.47, 0.21], [3.2, 4.31, 0.19], [-9.02, 13.52, 0.21], [-0.88, 6.77, 0.41], [1.54, 6.15, 0.25], [-1.73, 4.55, 0.31], [0.64, 2.35, 0.28], [-5.7, 7.11, 19.98], [-7.59, 9.48, 19.95], [-9.49, 11.82, 19.91], [-14.31, 13.85, 19.92], [-0.84, 5.05, 19.95], [-2.75, 7.38, 20.0], [-4.63, 9.77, 19.97], [-6.5, 12.12, 19.93], [-8.41, 14.46, 19.9], [-11.36, 14.15, 19.9], [2.14, 5.36, 19.9], [0.24, 7.67, 19.92], [-1.7, 10.04, 20.0], [-3.56, 12.41, 19.98], [-10.55, 9.18, 19.96], [-12.42, 11.51, 19.92], [-10.29, 16.8, 19.92], [-1.9, 2.44, 19.92], [-3.8, 4.75, 19.96], [-7.13, 6.18, 21.47], [-8.93, 8.51, 21.47], [-10.82, 10.84, 21.45], [-0.34, 1.74, 21.38], [-2.15, 4.12, 21.47], [-4.14, 6.35, 21.45], [-5.99, 8.78, 21.41], [-7.9, 11.2, 21.33], [-9.77, 13.47, 21.33], [-12.71, 13.13, 21.35], [0.82, 4.39, 21.36], [-1.12, 6.74, 21.42], [-3.07, 9.08, 21.47], [-4.95, 11.44, 21.41], [-6.84, 13.78, 21.36], [-8.74, 16.13, 21.38], [-11.6, 15.77, 21.41], [1.86, 7.04, 21.32], [-0.09, 9.3, 21.38], [-8.22, 14.82, 1.86], [-10.77, 8.62, 1.97], [-12.51, 12.71, 1.83], [-9.84, 10.75, 1.92], [-3.19, 9.3, 2.26], [-0.66, 8.69, 2.22], [-7.45, 6.95, 2.13], [-4.98, 5.38, 2.1], [-8.22, 9.2, 2.2], [-5.75, 8.6, 2.13], [-7.13, 12.46, 1.81], [-4.84, 10.78, 2.18], [1.78, 3.71, 1.9], [-10.8, 14.22, 1.75], [2.62, 7.21, 1.95], [-9.96, 16.37, 1.75], [-3.25, 3.89, 2.15], [-0.78, 3.14, 1.94], [-2.36, 7.15, 2.16], [0.14, 5.34, 1.93], [-10.9, 12.09, 3.49], [-8.34, 11.4, 3.63], [-11.79, 9.9, 3.57], [-9.28, 7.97, 3.73], [-5.87, 6.52, 3.88], [-3.32, 5.87, 3.82], [-1.6, 9.92, 3.88], [0.95, 8.07, 3.78], [-5.84, 12.05, 3.77], [-3.31, 11.38, 3.86], [-6.69, 9.84, 3.81], [-4.21, 8.05, 3.86], [-0.76, 0.93, 3.46], [-13.5, 11.39, 3.51], [3.48, 4.31, 3.45], [-9.22, 13.59, 3.5], [-0.74, 6.56, 3.76], [1.79, 5.86, 3.62], [-1.6, 4.4, 3.71], [0.92, 2.44, 3.55], [-8.32, 14.87, 5.21], [-10.89, 8.62, 5.32], [-12.53, 12.68, 5.15], [-10.01, 10.81, 5.22], [-3.22, 9.29, 5.53], [-0.63, 8.64, 5.5], [-7.47, 7.1, 5.52], [-4.88, 5.25, 5.51], [-8.34, 9.28, 5.37], [-5.78, 8.61, 5.56], [-7.47, 12.69, 5.31], [-4.93, 10.78, 5.48], [1.93, 3.72, 5.22], [-10.86, 14.2, 5.15], [2.82, 7.12, 5.24], [-10.01, 16.38, 5.13], [-3.17, 3.75, 5.42], [-0.62, 3.07, 5.26], [-2.32, 7.13, 5.46], [0.26, 5.26, 5.34], [-10.98, 12.09, 6.87], [-8.48, 11.41, 6.94], [-11.82, 9.89, 6.95], [-9.37, 8.0, 7.04], [-5.86, 6.5, 7.19], [-3.23, 5.82, 7.1], [-1.62, 9.86, 7.22], [1.04, 8.04, 7.11], [-5.95, 12.08, 7.08], [-3.33, 11.36, 7.15], [-6.84, 9.88, 7.16], [-4.16, 8.02, 7.23], [-0.7, 0.95, 6.82], [-13.5, 11.41, 6.81], [-11.8, 15.41, 6.88], [-9.32, 13.63, 6.87], [-0.64, 6.52, 7.06], [1.91, 5.84, 6.93], [-1.48, 4.35, 7.0], [0.95, 2.49, 6.93], [-8.33, 14.91, 8.51], [-11.02, 8.62, 8.77], [-12.53, 12.6, 8.54], [-10.04, 10.88, 8.6], [-3.22, 9.28, 8.9], [-0.52, 8.58, 8.8], [-7.53, 7.09, 8.83], [-4.83, 5.21, 8.8], [-8.47, 9.18, 8.69], [-5.85, 8.62, 8.81], [-7.66, 12.72, 8.62], [-4.97, 10.87, 8.75], [1.98, 3.68, 8.58], [-10.84, 14.19, 8.6], [2.98, 7.05, 8.59], [-10.02, 16.41, 8.43], [-3.03, 3.75, 8.7], [-0.5, 3.2, 8.68], [-2.23, 7.03, 8.72], [0.49, 5.36, 8.76], [-11.11, 12.11, 10.36], [-6.5, 11.96, 10.51], [-12.03, 9.89, 10.52], [-9.77, 7.66, 10.5], [-5.88, 6.54, 10.43], [-3.26, 5.67, 10.41], [-1.46, 9.99, 10.62], [1.08, 8.79, 10.66], [-5.06, 9.98, 10.76], [-3.21, 11.49, 10.57], [-7.32, 9.69, 10.61], [-4.24, 7.96, 10.59], [-1.88, 2.44, 10.62], [-13.64, 11.38, 10.12], [-12.04, 14.57, 10.51], [-8.82, 12.17, 10.64], [0.13, 6.66, 10.59], [2.29, 5.58, 10.42], [-1.2, 4.75, 10.49], [1.03, 2.44, 10.39], [-7.03, 6.12, 12.79], [-8.82, 8.51, 12.78], [-10.79, 10.9, 12.76], [-0.34, 1.8, 12.77], [-2.32, 4.09, 12.76], [-4.11, 6.43, 12.78], [-5.96, 8.75, 12.77], [-7.83, 11.16, 12.78], [-9.75, 13.49, 12.72], [-12.71, 13.17, 12.64], [0.73, 4.44, 12.67], [-1.2, 6.64, 12.78], [-3.07, 9.16, 12.76], [-4.9, 11.48, 12.77], [-6.71, 13.8, 12.66], [-13.79, 10.52, 12.68], [-11.65, 15.85, 12.74], [1.8, 7.01, 12.71], [-0.14, 9.34, 12.79], [-5.69, 7.11, 14.25], [-7.54, 9.48, 14.24], [-9.44, 11.82, 14.21], [1.03, 2.74, 14.17], [-0.88, 5.04, 14.21], [-2.77, 7.42, 14.22], [-4.64, 9.78, 14.22], [-6.48, 12.13, 14.21], [-8.36, 14.46, 14.16], [-11.36, 14.16, 14.16], [2.1, 5.37, 14.18], [0.19, 7.67, 14.2], [-1.7, 10.06, 14.25], [-8.64, 6.83, 14.24], [-10.51, 9.19, 14.18], [-12.42, 11.51, 14.16], [-10.27, 16.81, 14.17], [-1.95, 2.42, 14.2], [-3.86, 4.77, 14.24], [-7.05, 6.14, 15.67], [-8.92, 8.5, 15.65], [-10.81, 10.84, 15.62], [-0.33, 1.75, 15.61], [-2.22, 4.08, 15.64], [-4.1, 6.43, 15.66], [-5.97, 8.79, 15.66], [-7.84, 11.14, 15.64], [-9.73, 13.48, 15.6], [-12.7, 13.18, 15.58], [0.75, 4.38, 15.6], [-1.15, 6.72, 15.64], [-3.03, 9.07, 15.66], [-4.89, 11.43, 15.65], [-6.77, 13.78, 15.6], [-8.66, 16.12, 15.59], [-11.62, 15.82, 15.6], [1.82, 7.02, 15.61], [-0.07, 9.36, 15.66], [-5.7, 7.12, 17.11], [-7.58, 9.47, 17.09], [-9.47, 11.82, 17.06], [-14.3, 13.87, 17.04], [-0.86, 5.06, 17.08], [-2.75, 7.41, 17.1], [-4.62, 9.76, 17.1], [-6.5, 12.12, 17.07], [-8.39, 14.46, 17.04], [-11.35, 14.16, 17.04], [2.1, 5.36, 17.05], [0.21, 7.7, 17.08], [-1.68, 10.05, 17.11], [-3.55, 12.41, 17.1], [-10.54, 9.18, 17.07], [-12.42, 11.52, 17.04], [-10.27, 16.79, 17.05], [-1.94, 2.43, 17.06], [-3.83, 4.76, 17.1], [-7.06, 6.14, 18.56], [-8.93, 8.5, 18.54], [-10.82, 10.84, 18.51], [-0.32, 1.75, 18.49], [-2.21, 4.08, 18.53], [-4.1, 6.42, 18.56], [-5.98, 8.78, 18.54], [-7.86, 11.13, 18.5], [-9.75, 13.48, 18.48], [-12.7, 13.18, 18.48], [0.76, 4.38, 18.5], [-1.14, 6.72, 18.53], [-3.02, 9.07, 18.56], [-4.9, 11.43, 18.54], [-6.78, 13.78, 18.5], [-8.67, 16.11, 18.49], [-11.62, 15.82, 18.49], [1.83, 7.02, 18.49], [-0.06, 9.36, 18.53], [4.5, 6.04, 10.58], [-9.71, 9.93, 10.7], [-9.47, 14.71, 10.47], [-2.03, 7.84, 10.78], [-0.02, 3.5, 11.29]]}, "run_times": ["search for forms and paths on the learned potential PET-MAD (278 atoms): 11,462 s on 16 vCPUs (AMD EPYC).", "r²SCAN relaxations of forms, paths and saddles in the DFT code, 12 runs (278 atoms): 22 to 156 s each on one H100.", "force constants on the learned potential PET-MAD, from which DFT's optimiser starts, 9 runs (278 atoms): 90 to 223 s each on 8 vCPUs (AMD EPYC, Intel Xeon).", "search for forms and paths on the learned potential PET-MAD, 9 runs (97 to 278 atoms): 3 to 4,433 s each on 8 vCPUs (AMD EPYC, Intel Xeon).", "r²SCAN single point, with a search for lower electronic states, in the DFT code, 10 runs (278 atoms): 90 to 105 s each on one H100.", "PBEsol stresses of the perfect crystal, for its lattice, in the DFT code (8 atoms): 54 s on 16 vCPUs (AMD EPYC).", "PBEsol single point, with a search for lower electronic states, in the DFT code, 2 runs (278 atoms): 43 to 44 s each on one H100.", "RPBE stresses of the perfect crystal, for its lattice, in the DFT code (8 atoms): 49 s on 16 vCPUs (AMD EPYC).", "RPBE single point, with a search for lower electronic states, in the DFT code, 2 runs (278 atoms): 45 s each on one H100.", "r²SCAN single point, with a search for lower electronic states, in the DFT code (277 atoms): 94 s on one H200.", "PBEsol single point, with a search for lower electronic states, in the DFT code (277 atoms): 47 s on one H200.", "RPBE single point, with a search for lower electronic states, in the DFT code (277 atoms): 54 s on one H200.", "r²SCAN relaxations of forms, paths and saddles in the DFT code, 3 runs (97 atoms): 315 to 725 s each on 8 vCPUs (AMD EPYC, Intel Xeon).", "r²SCAN single point, with a search for lower electronic states, in the DFT code, 3 runs (96 to 97 atoms): 517 to 554 s each on 8 vCPUs (AMD EPYC).", "PBEsol single point, with a search for lower electronic states, in the DFT code, 3 runs (96 to 97 atoms): 187 to 748 s each on 8 vCPUs (AMD EPYC, Intel Xeon).", "RPBE single point, with a search for lower electronic states, in the DFT code, 3 runs (96 to 97 atoms): 316 to 719 s each on 8 vCPUs (AMD EPYC, AMD EPYC 9755, Intel Xeon)."]}